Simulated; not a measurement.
{"formula": "Sr2BeUS5", "space_group": "Cmc2_1", "property": "Bader charges", "method": {"name": "r²SCAN, with Bader's analysis of the density", "program": "our DFT code", "known_error": "In our tests on over 100 crystals, our DFT code's and VASP's mean charges of an element differed by 0.01 e in the median, and by about 0.3 e at most, in perchlorates, where our DFT code's match a calculation with all the electrons."}, "notes": ["Sites are numbered by element in the order of the structure's list, and are given only where an element's atoms differ by 0.05 e or more.", "A Bader charge is not an oxidation state: in a salt it's usually smaller, and in an alloy it also counts how the atoms share the space.", "Our own script averages the atoms' charges, and gives any maximum of the density on a bond between two like atoms of a non-metal or metalloid to those atoms.", "The values leave out spin–orbit coupling.", "The remaining notes are on the crystal's structure and ground state.", "A partly filled 5f shell has several states in r²SCAN, and a calculation can end in one that is up to 0.1 eV per atom above the lowest, with another gap and another ranking of the magnetic orders.", "The ground state's moments on uranium are the spins alone, without the orbital moments that spin–orbit coupling brings. The real moments on uranium, and their order, may be quite different, or they may vanish.", "r²SCAN puts the filled 5f levels of uranium too high and the empty ones too low, so the real gap may be much wider than r²SCAN's.", "The ground state's band edges weren't searched for again with spin–orbit coupling, so its gap with that may be too wide. The ground state's two gaps alone don't show whether spin–orbit coupling has inverted the bands.", "With spin–orbit coupling a gap in r²SCAN is usually too narrow, unless the bands are inverted, so it needn't be nearer the real one than the gap without.", "r²SCAN can choose the wrong magnetic order, or give one to a crystal that really has none."], "caution": "The crystal's structure or ground state is in some doubt; see the notes after the results.", "structure": {"cell": {"a": 3.984, "b": 17.091, "c": 12.429}, "sites": [["Sr", "4a", 0, 0.1123, 0], ["Sr", "4a", 0, 0.1174, 0.3501], ["Be", "4a", 0, 0.4405, 0.2734], ["U", "4a", 0, 0.194, 0.6608], ["S", "4a", 0, 0.0393, 0.6842], ["S", "4a", 0, 0.3001, 0.0126], ["S", "4a", 0, 0.3165, 0.3131], ["S", "4a", 0, 0.3479, 0.6737], ["S", "4a", 0, 0.4996, 0.4142]], "relaxed_in": "r²SCAN", "starting_structure": "a calculated one from the Alexandria database"}, "values": {"mean_charges_e": {"Sr": 1.56, "Be": 1.67, "U": 2.09, "S": -1.37}, "charges_of_unlike_sites_e": {"S1": -1.38, "S2": -1.26, "S3": -1.38, "S4": -1.3, "S5": -1.55}, "mean_basin_volumes_Å3": {"Sr": 18.7, "Be": 2.3, "U": 19.4, "S": 30.5}}, "ground_state": {"method": "r²SCAN", "program": "our DFT code", "energy_above_hull_meV_per_atom": 57, "magnetic_order": "antiferromagnetic", "kind_of_order_is_decided_in_this_method": false}, "notes_on_the_results": {"notes": ["The remaining notes are on the crystal's structure and ground state.", "The magnetic order is undecided, since the lowest states are too close to rank with confidence."]}, "run_times": {"this_property": ["Our DFT code, r²SCAN single point with Bader charges (36 atoms, 60 k-points, spin-polarised): 9.6 min on 16 vCPUs (Intel Xeon)."]}}